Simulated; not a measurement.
{"title": "Br* + H* → HBr(g), at two neighbouring rebonded atoms at a step's foot (Si–Br and Si–H) on otherwise H-covered Si(001)-2×1 with rebonded SB steps", "sort": "recombinative desorption", "process": "epitaxy on Si from the vapour, or its doping, pretreatment or contamination", "equation": "Br* + H* → HBr(g)", "surface": "H-covered Si(001)-2×1 with rebonded SB steps: a strip of the top layer, three dimers long, that repeats every eight surface spacings. The steps cross its dimer rows, and the lower terrace's first atoms are bonded to their edges. Each dangling bond bears H, except at the reacting site. The site is two neighbouring rebonded atoms at a step's foot (Si and Si), of which the first bears Br and the second H. In the equation, * marks a group on the surface.", "series": [{"series": "recombinative desorption, as the face changes (reaction: Br* + H* → HBr(g); crystal: Si; cover of the other sites: H)", "what_changes": "the face", "here": "(001)-2×1 with rebonded SB steps, at two neighbouring rebonded atoms at a step's foot (Si–Br and Si–H)"}, {"series": "recombinative desorption, as the reaction changes (crystal: Si; face: (001)-2×1 with rebonded SB steps; cover of the other sites: H; site: two neighbouring rebonded atoms at a step's foot)", "what_changes": "the reaction", "here": "Br* + H* → HBr(g), at two neighbouring rebonded atoms at a step's foot (Si–Br and Si–H)"}, {"series": "recombinative desorption, as the cover of the other sites changes (reaction: Br* + H* → HBr(g); crystal: Si; face: (001)-2×1 with rebonded SB steps; at two neighbouring rebonded atoms at a step's foot (Si–Br and Si–H))", "what_changes": "the cover of the other sites", "here": "H"}, {"series": "recombinative desorption, as the site changes (reaction: Br* + H* → HBr(g); crystal: Si; face: (001)-2×1 with rebonded SB steps; cover of the other sites: H)", "what_changes": "the site", "here": "at two neighbouring rebonded atoms at a step's foot (Si–Br and Si–H)"}, {"series": "recombinative desorption, as the site's atoms change (reaction: Br* + H* → HBr(g); crystal: Si; face: (001)-2×1 with rebonded SB steps; cover of the other sites: H; site: two neighbouring rebonded atoms at a step's foot)", "what_changes": "the site's atoms", "here": "at two neighbouring rebonded atoms at a step's foot (Si–Br and Si–H)"}], "method": {"slab": "The slab has 7 atomic layers, and was built at the bulk's r²SCAN+rVV10 lattice constants. Its lowest two layers are held, as is the underside's ending of H. The top's reconstruction and cover were chosen, and weren't tested against others. For this record DFT relaxed all but the 128 held atoms of the slab's 296 (Si₂₀₄H₉₁Br), in a periodic cell of 15.37 by 30.75 Å at 90° (4.73 nm²) that is 22.5 Å high.", "dft": "Plane-wave PAW DFT in our DFT code, with a cutoff of 510 eV (around which the plane waves fade out), the single k-point (0.25, 0.25), Gaussian smearing of 0.02 eV and a dipole correction. Each gas is one molecule in a box, at the same cutoff. Structures were converged on r²SCAN+rVV10's own forces, to 0.03 eV/Å unless a doubt says otherwise, by our optimiser, in which a learned potential only chooses the next point. Each energy is then a single point with a search for lower electronic states, magnetic ones included. The values in HSE06-D3(BJ), rev-vdW-DF2 and RPBE are such single points on r²SCAN+rVV10's structures, and not those methods' own minima or saddles. RPBE has no dispersion term, so can put a state that dispersion binds, as it does a large adsorbed molecule, far too high.", "search": "Paths were searched with the potential PET-MAD (PET-MAD-S 1.6, learned from r²SCAN without spin), with D3(BJ) added. From 1 choice of reacting atoms it relaxed 80 poses with the bonds half made, tried to climb from 1 of them to saddles, and drove the bonds from 10 other starts, and found 10 paths, repeats included. One of the lowest paths was then tried in DFT. A lower path, or another reaction altogether, may exist.", "zero_point_terms": "They are harmonic, from the vibrations of 9 atoms at and around the reacting bonds, with all the others held. Each is for r²SCAN+rVV10's own states, and needn't suit a method whose value is between others."}, "known_errors": ["This sort of step missed our check against measurements. Against 6 measured barriers to the desorption of H₂ from Si, Ge and diamond, and of HCl and HBr from Ge, with zero-point terms added and the lowest of our mechanisms for each, r²SCAN+rVV10 was off by 0.33 eV on average (15% of their mean size), and too high in 4. On the same structures the error was 0.34 eV (15%) in HSE06-D3(BJ), 0.43 eV (19%) in rev-vdW-DF2, 0.49 eV (21%) in RPBE. Of 8 differences over 0.3 eV between those cases, r²SCAN+rVV10 had the right sign in 8, and was off by 0.63 eV (39%) on average. Most of the references rest on desorption peaks with an assumed prefactor, and are uncertain by about 15%. The largest misses, on diamond, are each for one mechanism. ", "In 94 random steps of this kind, a second search with two to four times the tries found a path more than 0.1 eV lower, or one with no barrier, in 6, where barriers averaged 1.0 eV. Six slower ones hadn't ended, and neither search can find a mechanism that wasn't among its routes.", "On our structures, mostly of non-metals, VASP's single points repeated 133 of r²SCAN+rVV10's barriers to 0.008 eV on average (1% of their mean size), and 159 reaction energies to 0.012 eV (1%). A finer k-mesh moved such values by under 0.01 eV on average (under 1%), and by 0.17 eV at most.", "Energies are electronic ones, extrapolated to no smearing, with no zero-point, thermal or entropy terms and no spin–orbit coupling. They hold for this slab and coverage, and the slab's size wasn't varied for this case."], "reacting_bonds": {"site_and_mechanism": "the two groups join and leave", "bonds_to_form": ["Br296–H295"], "bonds_to_break": ["Si24–H295"], "bonds_free_to_break_or_stay": ["Si23–Br296"]}, "outcome": "No saddle was found. The path rose to a shallow minimum 2.92 eV above its start. So as far as it was followed, the step needs only the rise to the products apart. The rest of the way to the gas wasn't calculated.", "values": [{"quantity": "rise with no saddle", "definition": "The energy of the products apart less that of the surface before the step. r²SCAN+rVV10 found no saddle on the way. The other methods didn't test for one.", "eV": {"r²SCAN+rVV10": 3.25, "HSE06-D3(BJ)": 3.28, "rev-vdW-DF2": 3.18, "RPBE": 2.82}, "agreement": "The slab's 3 methods with dispersion span 0.10 eV, or 3% of r²SCAN+rVV10's value.", "zero_point_term_to_add_eV": {"r²SCAN+rVV10": -0.08}}, {"quantity": "reaction energy", "definition": "The energy of the products apart less that of the surface before the step. It's negative where the step releases energy. The surface after is the lowest of 3 relaxed forms.", "eV": {"r²SCAN+rVV10": 3.25, "HSE06-D3(BJ)": 3.28, "rev-vdW-DF2": 3.18, "RPBE": 2.82}, "agreement": "The slab's 3 methods with dispersion agree on the sign, and span 0.10 eV, or 3% of r²SCAN+rVV10's value. RPBE, without dispersion, has the same sign as r²SCAN+rVV10.", "zero_point_term_to_add_eV": {"r²SCAN+rVV10": -0.08}}, {"quantity": "reaction energy before anything leaves", "definition": "The energy of the path's end less that of the surface before the step.", "eV": {"r²SCAN+rVV10": 2.92, "HSE06-D3(BJ)": 2.92, "rev-vdW-DF2": 2.79, "RPBE": 2.76}, "agreement": "The slab's 3 methods with dispersion agree on the sign, and span 0.13 eV, or 4% of r²SCAN+rVV10's value. RPBE, without dispersion, has the same sign as r²SCAN+rVV10.", "zero_point_term_to_add_eV": {"r²SCAN+rVV10": -0.1}}, {"quantity": "desorption energy of what leaves", "definition": "The energy of the products apart less that of the path's end. It includes the surface's relaxation afterwards, and no barrier to it was searched for.", "eV": {"r²SCAN+rVV10": 0.33, "HSE06-D3(BJ)": 0.36, "rev-vdW-DF2": 0.39, "RPBE": 0.06}, "agreement": "The slab's 3 methods with dispersion agree on the sign, and span 0.06 eV, or 18% of r²SCAN+rVV10's value. RPBE, without dispersion, has the same sign as r²SCAN+rVV10.", "zero_point_term_to_add_eV": {"r²SCAN+rVV10": 0.01}}], "states": {"about": "All of these are r²SCAN+rVV10's, unless a key names another method. An atom's number is its place in the cell, and a bonded neighbour is any atom within about 1.3 times the sum of the covalent radii, which at a saddle can be a mere contact. Energies count from the surface before the step, with any arriving gas far away. Stiff vibrations are the harmonic ones above 1300 cm⁻¹, of the atoms around the reacting bonds alone. Bader's charges are left out where their basins were doubtful, and on a slab with covalent bonds between like atoms, where their signs can mislead. Löwdin's are on another scale, and are too positive by the electrons that their orbitals miss, as their mean shows. Atoms' moments are Hirshfeld's. A slab's gap and edges are those of the whole thin slab at its k-points, surface states and underside included, so they aren't the material's own. Those points omit Γ, so they can overstate even the slab's gap, and serve only to compare states. Where a molecule has no bound empty level, its LUMO is a state of its box. The dipole is the whole cell's, and is positive where its positive end is on top.", "in_order": [{"state": "the surface before the step", "is": "a minimum", "energy_eV": 0.0, "lengths_Å": {"Br296–H295": 3.83, "Si24–H295": 1.49, "Si23–Br296": 2.26}, "stiff_vibrations_per_cm": [2166], "bonded_neighbours_Å": {"Si23": "Br296 2.26, Si55 2.38, Si54 2.40, Si27 2.51", "Si24": "H295 1.49, Si55 2.39, Si56 2.40, Si28 2.50", "H295": "Si24 1.49", "Br296": "Si23 2.26"}, "loewdin_charges_e": {"Si23": 0.3, "Si24": 0.17, "H295": -0.04, "Br296": -0.2, "mean of all atoms": 0.04}, "gap_eV": {"r²SCAN+rVV10": 1.42, "HSE06-D3(BJ)": 1.85}, "band_edges_from_the_vacuum_eV": {"r²SCAN+rVV10": {"highest_filled": -5.34, "lowest_empty": -3.92}, "HSE06-D3(BJ)": {"highest_filled": -5.57, "lowest_empty": -3.72}}, "dipole_e_Å": 0.34}, {"state": "the path's start", "is": "a minimum", "energy_eV": 0.0, "lengths_Å": {"Br296–H295": 3.83, "Si24–H295": 1.49, "Si23–Br296": 2.26}}, {"state": "the path's end", "is": "a minimum", "energy_eV": 2.92, "lengths_Å": {"Br296–H295": 1.53, "Si24–H295": 2.01, "Si23–Br296": 3.78}, "stiff_vibrations_per_cm": [1331], "bonded_neighbours_Å": {"Si23": "Si55 2.37, Si54 2.39, Si27 2.50", "Si24": "Si55 2.37, Si56 2.39, Si28 2.50", "H295": "Br296 1.53", "Br296": "H295 1.53"}, "loewdin_charges_e": {"Si23": 0.07, "Si24": 0.06, "H295": 0.11, "Br296": -0.2, "mean of all atoms": 0.04}, "moments_muB": {"cell": 0.0, "Si23": 0.54, "Si24": -0.38, "Br296": -0.13}, "gap_eV": {"r²SCAN+rVV10": 0.76, "HSE06-D3(BJ)": 1.06}, "dipole_e_Å": 0.2}, {"state": "the surface after the step", "is": "a minimum", "bonded_neighbours_Å": {"Si23": "Si55 2.37, Si54 2.38, Si27 2.50", "Si24": "Si55 2.37, Si56 2.38, Si28 2.50"}, "loewdin_charges_e": {"Si23": 0.04, "Si24": 0.04, "mean of all atoms": 0.04}, "moments_muB": {"cell": 0.0, "Si24": -0.59, "Si23": 0.59}, "gap_eV": {"r²SCAN+rVV10": 1.2, "HSE06-D3(BJ)": 1.56}, "band_edges_from_the_vacuum_eV": {"r²SCAN+rVV10": {"highest_filled": -5.09, "lowest_empty": -3.89}, "HSE06-D3(BJ)": {"highest_filled": -5.27, "lowest_empty": -3.71}}, "dipole_e_Å": 0.45}, {"state": "the leaving gas", "is": "a molecule of HBr", "lengths_Å": {"Br296–H295": 1.42}, "stiff_vibrations_per_cm": [2638], "bonded_neighbours_Å": {"H295": "Br296 1.42", "Br296": "H295 1.42"}, "loewdin_charges_e": {"H295": 0.22, "Br296": -0.14, "mean of all atoms": 0.04}, "homo_lumo_gap_eV": {"r²SCAN+rVV10": 6.8, "HSE06-D3(BJ)": 7.31}}]}, "structures": {"about": "Positions in Å of the reacting groups and the atoms that hold them, with the vacuum along +z. The slab is periodic in its plane, so two bonded atoms may be printed a cell apart. The minima and saddles are r²SCAN+rVV10's.", "the path's start": "Si23 7.71 10.64 13.70; Si24 11.51 10.64 13.74; Si27 7.75 13.15 13.57; Si28 11.47 13.14 13.57; Si54 5.76 9.87 12.55; Si55 9.62 9.84 12.52; Si56 13.45 9.88 12.56; H295 11.49 10.14 15.15; Br296 7.73 9.87 15.82", "the path's end": "Si23 7.71 10.66 13.69; Si24 11.51 10.67 13.67; Si27 7.75 13.15 13.56; Si28 11.48 13.17 13.54; Si54 5.76 9.87 12.55; Si55 9.60 9.82 12.54; Si56 13.46 9.87 12.56; H295 10.77 10.70 15.53; Br296 9.91 11.09 16.73"}, "run_times": ["relaxations with the learned potential PET-MAD and D3(BJ) (296 atoms): 74 s on 8 vCPUs (Intel Xeon).", "search for the step's paths with the learned potential PET-MAD and D3(BJ) (296 atoms): 1,240 s on 16 vCPUs (Intel Xeon).", "r²SCAN+rVV10 relaxation in our DFT code, with the learned potential PET-MAD choosing the steps, 6 runs (294 to 296 atoms): 182 to 1,521 s each on 16 vCPUs (AMD EPYC, Intel Xeon).", "a run of our DFT code that needed more memory, 9 runs (294 to 296 atoms): 230 to 1,577 s each on 16 vCPUs (AMD EPYC, Intel Xeon).", "r²SCAN+rVV10 single point in our DFT code, with a search for lower electronic states, 7 runs (294 to 296 atoms): 194 to 919 s each on 32 vCPUs (AMD EPYC, AMD EPYC 9755, Intel Xeon).", "r²SCAN+rVV10 search for saddles and their ends in our DFT code, with the learned potential PET-MAD choosing the steps (296 atoms): 14,639 s on 16 vCPUs (AMD EPYC).", "r²SCAN+rVV10 single point in our DFT code, with a search for lower electronic states, 2 runs (294 to 296 atoms): 577 to 862 s each on 16 vCPUs (AMD EPYC, Intel Xeon).", "r²SCAN+rVV10 relaxation of a molecule in our DFT code, with the learned potential PET-MAD choosing the steps (2 atoms): 25 s on 8 vCPUs (Intel Xeon).", "r²SCAN+rVV10 single point of a molecule in our DFT code, with a search for lower electronic states (2 atoms): 31 s on 8 vCPUs (Intel Xeon).", "rev-vdW-DF2 single point of a molecule in our DFT code, with a search for lower electronic states (2 atoms): 23 s on 8 vCPUs (AMD EPYC).", "RPBE single point of a molecule in our DFT code, with a search for lower electronic states (2 atoms): 13 s on 8 vCPUs (AMD EPYC).", "HSE06-D3(BJ) single point of a molecule in our DFT code, with a search for lower electronic states (2 atoms): 24 s on 8 vCPUs (Intel Xeon).", "rev-vdW-DF2 single point in our DFT code, with a search for lower electronic states (296 atoms): 255 s on 32 vCPUs (AMD EPYC 9755).", "RPBE single point in our DFT code, with a search for lower electronic states (296 atoms): 192 s on 16 vCPUs (AMD EPYC).", "HSE06-D3(BJ) single point in our DFT code, with a search for lower electronic states (296 atoms): 45 s on one H100.", "rev-vdW-DF2 single points on 2 structures in our DFT code, with a search for lower electronic states (296 atoms): 1,020 s on 16 vCPUs (AMD EPYC).", "RPBE single points on 2 structures in our DFT code, with a search for lower electronic states (296 atoms): 763 s on 16 vCPUs (AMD EPYC).", "HSE06-D3(BJ) single points on 2 structures in our DFT code, with a search for lower electronic states (296 atoms): 89 s on one H100.", "r²SCAN+rVV10 force constants by finite differences in our DFT code, 3 runs (294 to 296 atoms): 3,844 to 10,357 s each on 16 vCPUs (AMD EPYC, Intel Xeon).", "r²SCAN+rVV10 force constants by finite differences in our DFT code (2 atoms): 21 s on 8 vCPUs (AMD EPYC)."]}